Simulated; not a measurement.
{"formula": "AgZn2InTe4", "space_group": "I-42m", "property": "point defect", "of": {"defect": "Al on Zn's site"}, "method": {"name": "r²SCAN+rVV10 supercell at one k-point, searched from several starting structures in PBEsol, corrected for its size, and set against HSE06's band edges", "program": "VASP 6.6.1, with our DFT code for the band edges and the permittivity, and pydefect 0.10.1 for the correction"}, "notes": ["Charges from +1 to −1 were calculated, in a supercell of 48 atoms whose images lie 11.7 Å apart. There, at one mean-value k-point, away from Γ, VASP relaxed ten defect structures with PBEsol, and then, with r²SCAN+rVV10, the best at each charge that the defect held. A relaxation stops, often at its first step in the second functional, once it is predicted to gain under 4 meV more in the first or 8 meV in the second, and that gain is counted. One that runs out of steps may have up to 50 meV left. The size correction (after Kumagai and Oba) uses a static permittivity of 11.1 to 11.4 by axis.", "Only the nearest neighbours are listed, so longer bonds may be left out.", "The remaining notes are on the crystal's structure and ground state.", "r²SCAN+rVV10 puts Cu's and Ag's filled d levels too high, so such a compound's gap is typically 0.6 to 1.1 eV too narrow, and can close.", "With spin–orbit coupling a gap in r²SCAN+rVV10 is usually too narrow, so it needn't be nearer the real one than the gap without."], "caution": "Some of these results are doubtful; see the notes after them.", "values": {"stable_charges": null, "transition_levels": null, "formation_energy_with_fermi_level_at_valence_band_top_eV": null, "formation_energy_with_fermi_level_in_mid_gap_eV": null}, "structure": {"cell": {"a": 6.259, "c": 12.526}, "sites": [["Ag", "2a", 0, 0, 0], ["Zn", "4d", 0, 0.5, 0.25], ["In", "2b", 0, 0, 0.5], ["Te", "8i", 0.2472, 0.2472, 0.1335]], "relaxed_in": "r²SCAN+rVV10", "starting_structure": "a calculated one from the Materials Project"}, "ground_state": {"method": "r²SCAN+rVV10", "program": "our DFT code", "energy_above_hull_meV_per_atom": 10, "magnetic_order": "none"}, "notes_on_the_results": {"notes": ["The band edges are HSE06's, by our DFT code, 1.5 eV apart. Aligned by the mean electrostatic potential, HSE06's valence-band top lies 0.26 eV below r²SCAN+rVV10's, and its conduction-band bottom 0.20 eV above r²SCAN+rVV10's, whose gap is 1.07 eV with the supercell's settings. These values leave out spin–orbit coupling, which narrows the ground state's gap by 0.24 eV. Unless it is said below, a deep level stays put while those edges move, so its depth changes by that edge's shift.", "The defect's levels aren't settled, since at a charge of −1 the whole cell rearranged. Started from the same rearrangement, the perfect supercell gains nothing that matters in PBEsol, so the rearrangement is the defect's own, and reaches too far for this cell.", "The study goes on without counting those runs of the defect, so none of the numbers below is settled. As the Fermi level rises through the gap, the defect's charge goes from +1 to 0. (+1/0) is shallow: no deeper state of its electron was found, and a hydrogen-like model with a calculated band mass of 0.11 free-electron masses binds it by roughly 0.012 eV.", "At a charge of +1, it has 4 Te at 2.66 Å, where Zn had 4 Te at 2.65 Å.", "Formation energy, not settled: 0.37 eV with the Fermi level in mid-gap (−0.40 eV at the valence-band top and 1.12 eV at the conduction-band bottom), under the conditions of growth that favour the defect most, with chemical potentials, counted from the elements at 0 K, of −0.87 eV for Al and −0.71 eV for Zn, in equilibrium with elemental Ag, solid ZnTe from the Materials Project, solid AgInTe₂ from the Materials Project, solid AgAlTe₂ from the Materials Project and solid ZnIn₂Te₄ from the Materials Project. Where the energy is below zero, the defect would form until it had moved the Fermi level. These energies put the crystal 10 meV per atom above its competing phases of other formulas, which is within the functional's error, so it is taken as level with them, which narrows the chemical potentials' range or fixes them.", "At a charge of −1 at least one starting structure didn't settle, or rearranged the whole cell, and is left out. At a charge of −1 the extra electrons spread widely from each of the search's usual starting structures that settled in PBEsol, whose conduction band lies too low. So three distorted starting structures were relaxed again at a k-point where that band lies 0.25 eV higher. The lowest structure that kept those electrons localised is the best at that charge back at the usual k-point, but its distortion reaches too far for this cell. A DX centre isn't ruled out.", "These further numbers aren't settled. Another state at a charge of −1 isn't counted, since the whole cell rearranged. If it is counted, then by r²SCAN+rVV10's own states, at +1 and −1, the uncounted state at a charge of −1 misses being stable by 0.21 eV."], "on_the_method": {"known_error": "Twenty donors' levels were 0.15 eV from measured ones on average, but the seven deeper than 0.1 eV were 0.4 off and the worst 1.4; formation energies were 0.5 eV off for Schottky and Frenkel pairs, nearly all in halides, and a like calculation of neutral oxygen vacancies was 0.8 eV off."}}, "run_times": {"this_property": ["Our DFT code, r²SCAN single point, 2 runs (8 atoms): 7 s (36 k-points) and 28 s (147 k-points) on 4 vCPUs.", "Our DFT code, r²SCAN single point with band energies, 2 runs (8 atoms, 36 k-points): 11 s (bands at 10 k-points) and 14 s (bands at 39 k-points) on 4 vCPUs (Intel Xeon 6975P-C).", "Our DFT code, HSE06 single point with band energies (8 atoms, 75 k-points, bands at 3 k-points): 88 s on 16 vCPUs (AMD EPYC).", "Our DFT code, r²SCAN single point with band energies (8 atoms, 75 k-points, bands at 4 k-points): 11 s on 4 vCPUs (AMD EPYC).", "Our DFT code, r²SCAN DFPT Γ-point phonons, permittivity and Born charges with their ground state (8 atoms, 5×5×5 k-mesh, 7×7×7 k-mesh for the density and further k-points of its own for the field's response): 1.7 min on 16 vCPUs (AMD EPYC).", "pydefect, finite-size charge corrections, 14 runs: 2 to 3 s each on 4 vCPUs, summing to 36 s.", "Its runs, timed or not, include those on the perfect crystal, and any on an element, but not those behind its hull of competing phases."]}}